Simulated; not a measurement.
{"formula": "TeO2", "space_group": "Pbca", "property": "doping limits", "method": {"name": "r²SCAN+rVV10 supercells of the charged native defects, at one k-point, corrected for their size, and set against HSE06's band edges", "program": "VASP 6.6.1, with our DFT code for the band edges and the permittivity, and pydefect 0.10.1 for the correction", "known_error": "Where two crystals' limits differed by 0.75 eV or more, the one with the lower value had reached the higher measured carrier density in 26 of 26 p-type pairs, mostly against three oxides, and 36 of 47 n-type ones, and in wide gaps the limits can be too hopeful by 0.7 eV or more."}, "notes": ["The limits are from vacancies of Te and O; interstitial Te and O; the antisites O on Te and Te on O. Net charges are in brackets, with any spin. With its electrons paired, each is taken at its usual charges, or, if it has none, at growing charges of both signs, up to one that is too great for it, and beyond 4 only as far as its ions' full charges lead. Unpaired electrons are tried where one of those states has a level for them. A listed state needn't be the defect's stable one anywhere in the gap, and at a high charge may include carriers that the host traps beside it. The supercell has 96 atoms, and its images lie 11.2 Å apart. There, at one mean-value k-point, away from Γ, VASP relaxed 63 defect structures with PBEsol, and then, with r²SCAN+rVV10, each defect's best at each charge that it held. A relaxation stops, often at its first step in the second functional, once it is predicted to gain under 4 meV more in the first or 8 meV in the second, and that gain is counted. One that runs out of steps may have up to 50 meV left. The size correction (after Kumagai and Oba) uses a static permittivity of 8 to 23 by axis.", "A limit is the Fermi level at which the first of these native defects costs nothing, and says nothing of whether a dopant dissolves or is shallow.", "The remaining notes are on the crystal's structure and ground state.", "A real form can lie above another if it is made at high pressure or temperature. DFT can also misrank two forms, as r²SCAN puts rutile above anatase, and hcp Co above bcc.", "The gap in r²SCAN+rVV10 is typically 20 to 30% too narrow, by our tests."], "caution": "Some of these results are doubtful; see the notes after them.", "structure": {"cell": {"a": 5.359, "b": 5.61, "c": 12.159}, "sites": [["Te", "8c", 0.0205, 0.123, 0.1177], ["O", "8c", 0.139, 0.1697, 0.9715], ["O", "8c", 0.2137, 0.0808, 0.6666]], "relaxed_in": "r²SCAN+rVV10", "starting_structure": "a measured one from the Crystallography Open Database"}, "values": {"host_band_gap_eV": 3.29, "p_type_limit_above_valence_band_eV": null, "n_type_limit_below_conduction_band_eV": 0.41, "growth_for_these_limits": "the best for each doping"}, "ground_state": {"method": "r²SCAN+rVV10", "program": "our DFT code", "energy_above_hull_meV_per_atom": 7, "magnetic_order": "none"}, "notes_on_the_results": {"notes": ["Aligned by the mean electrostatic potential, HSE06's valence-band top lies 0.47 eV below r²SCAN+rVV10's, and its conduction-band bottom 0.28 eV above r²SCAN+rVV10's, whose gap is 2.55 eV with the supercell's settings. These values leave out spin–orbit coupling, which narrows the ground state's gap by 0.07 eV. The chemical potentials are bounded by the crystal's competing phases, calculated in our DFT code with r²SCAN+rVV10 at 0 K, and by O₂ at 1000 K and 1 bar, with free energies from CODATA and the NIST-JANAF tables. Any lower form of its own formula is ignored.", "p-type limit: not settled, since the atoms didn't settle around one form of Te on O (6+), which might pin first. The structures that did settle put it at 0.61 eV or more, counted from the valence-band top into the gap. With the Fermi level at that value, the O vacancy (2+) costs nothing. This is with chemical potentials, counted from the elements at 0 K, of −1.14 eV for Te and −1.10 eV for O, in equilibrium with O₂ gas at 1000 K and 1 bar.", "In that growth, with the Fermi level at the valence-band top, the formation energies, in the order in which the donors would pin it, are −1.22 eV for the O vacancy (2+), −1.91 eV for interstitial Te (6+), −1.82 eV for Te on O (6+), −0.57 eV for interstitial Te (4+), −0.64 eV for Te on O (5+, spin 1/2), −0.21 eV for Te on O (4+), 0.48 eV for interstitial Te (3+, spin 1/2), 1.25 eV for Te on O (3+, spin 1/2), 0.45 eV for the O vacancy (+, spin 1/2), 2.04 eV for Te on O (2+), 4.84 eV for O on Te (4+), 4.05 eV for O on Te (3+, spin 1/2), 4.89 eV for O on Te (2+), 3.27 eV for Te on O (+, spin 1/2) and 4.99 eV for O on Te (+, spin 1/2). Where a defect costs more at a greater charge, by these energies it never takes that charge with the Fermi level in the gap. Around the O vacancy (2+), its 2 nearest Te (at first 1.92 to 2.05 Å away) move by 0.2 to 0.4 Å outwards.", "n-type limit: 0.41 eV, counted from the conduction-band bottom into the gap. With the Fermi level there, the Te vacancy (4−) costs nothing. This is in the growth that favours n-type doping most, with chemical potentials, counted from the elements at 0 K, of 0.00 eV for Te and −1.67 eV for O, in equilibrium with elemental Te.", "In that growth, with the Fermi level at the conduction-band bottom, the formation energies, in the order in which the acceptors would pin it, are −1.64 eV for the Te vacancy (4−), −2.14 eV for O on Te (6−), −0.58 eV for interstitial O (2−), −0.48 eV for O on Te (5−, spin 1/2), 0.24 eV for the Te vacancy (3−, spin 1/2), 0.82 eV for O on Te (4−), 1.55 eV for Te on O (4−), 2.42 eV for Te on O (3−, spin 1/2), 2.98 eV for O on Te (3−, spin 1/2), 1.25 eV for interstitial O (−, spin 1/2), 3.06 eV for Te on O (2−), 4.30 eV for O on Te (2−), 3.39 eV for Te on O (−, spin 1/2) and 5.98 eV for O on Te (−, spin 1/2). Around the Te vacancy (4−), its 4 nearest O (at first 1.91 to 2.15 Å away) move by up to 0.6 Å outwards.", "HSE06 often falls short in a gap this wide. DD-RSH-CAM, a hybrid whose exact exchange follows the crystal's screening in r²SCAN, puts the band edges 4.0 eV apart, by our DFT code and without spin–orbit coupling. In oxides that is often 0.5 eV or more too wide. With its edges in place of HSE06's, the same defects would give an n-type limit of 0.65 eV. In our tests on four oxides and nitrides, published n-type limits lay within about 0.2 eV of DD-RSH-CAM's, and three p-type ones between the two hybrids'.", "Interstitial Te (7+), interstitial Te (5+) and O on Te (5+) are left out, since each doesn't hold that charge here, and takes electrons from the valence band or from distant atoms. Whether a defect holds a charge was tested only in PBEsol or r²SCAN, so a state that is left out might be held with the Fermi level between r²SCAN's band edge and HSE06's. A hole or an electron in a wide orbital that is made of a band's own states is taken to move with that band's edge from r²SCAN to HSE06. The formation energies above include that change, which is 0.94 eV for O on Te (4+).", "The remaining notes are on the crystal's structure and ground state.", "The crystal lies 7 meV per atom above another structure of this formula, a measured one (COD 1530871) in space group P4_32_12, whose strongest bonds, judged by their lengths, form a three-dimensional network."]}, "run_times": {"this_property": ["Our DFT code, r²SCAN single point, 2 runs (24 atoms): 9 s (24 k-points) and 24 s (100 k-points) on 4 vCPUs (AMD EPYC).", "Our DFT code, r²SCAN single point with band energies (24 atoms, 24 k-points, bands at 70 k-points): 13 s on 16 vCPUs (AMD EPYC).", "Our DFT code, r²SCAN single point with band energies, 2 runs (24 atoms): 12 s (24 k-points, bands at 12 k-points) and 24 s (64 k-points, bands at 4 k-points) on 4 vCPUs (AMD EPYC).", "Our DFT code, HSE06 single point with band energies (24 atoms, 24 k-points, bands at 1 k-point): 91 s on 16 vCPUs (AMD EPYC).", "Our DFT code, r²SCAN DFPT Γ-point phonons, permittivity and Born charges with their ground state (24 atoms, 48 k-points, further k-points of its own for the field's response): 84 s on 16 vCPUs (AMD EPYC).", "pydefect, finite-size charge corrections, 92 runs: 2 to 4 s each on 4 vCPUs (AMD EPYC), summing to 4.5 min.", "Our DFT code, r²SCAN DFPT permittivity and Born charges with their ground state (24 atoms, 48 k-points, further k-points of its own for the field's response): 36 s on 16 vCPUs (AMD EPYC).", "Our DFT code, RPA@r²SCAN dielectric matrix at one q-point with its ground state (24 atoms, 2 k-points, 1,525 empty bands, 150 eV screening cutoff): 47 s on 16 vCPUs (AMD EPYC).", "Our DFT code, DD-RSH-CAM single point (24 atoms, 24 k-points): 98 s on 16 vCPUs (AMD EPYC).", "Our DFT code, DD-RSH-CAM's screened stand-in single point with band energies (24 atoms, 24 k-points, bands at 1 k-point): 2.3 min on 16 vCPUs (AMD EPYC).", "Its runs, timed or not, include those on the perfect crystal, and any on an element, but not those behind its hull of competing phases."]}}